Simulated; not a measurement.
{"formula": "AgInS2", "space_group": "I-42d", "property": "the band gap in LAK, TASK, mTASK or HLE17, semilocal stand-ins for a hybrid", "method": {"name": "a meta-GGA made for gaps, starting from the crystal as relaxed in r²SCAN", "program": "VASP 6.6.1", "settings": {"functional": "HLE17"}, "run_in": "HLE17", "in_general": "Each meta-GGA is self-consistent on the ground state's structure and magnetic order, without spin–orbit coupling. In our tests against measured gaps, mean errors for s–p semiconductors and wide-gap insulators were: TASK +0.1 and −0.5 eV, mTASK +0.4 and +0.5, LAK −0.2 and −2.4, HLE17 −0.3 and −1.7, and r²SCAN −0.6 and −2.5. All were low for oxides with empty d shells, and TASK averaged −0.7 in oxides and fluorides. VASP gives the levels, and our own scripts find the band edges. Any check in GPAW calls Libxc through a wrapper of our own for LAK and HLE17, and makes some of its PAW files afresh.", "caveats": ["HLE17's authors scaled its exchange and correlation empirically, partly to match semiconductors' measured band gaps, and this crystal may have been among those used."]}, "values": {"band_gap_in_HLE17_in_eV": 1.29, "excess_of_the_least_direct_gap_over_the_band_gap_in_HLE17_in_eV": 0}, "structure": {"cell": {"a": 5.897, "c": 11.328}, "sites": [["Ag", "4a", 0, 0, 0], ["In", "4b", 0, 0, 0.5], ["S", "8d", 0.2618, 0.25, 0.125]], "relaxed_in": "r²SCAN", "starting_structure": "a measured one from the Crystallography Open Database"}, "notes_on_the_results": {"notes": ["Band gap in HLE17, by VASP, on the structure that r²SCAN gave: 1.29 eV, direct, at Γ.", "Band gap in r²SCAN itself, by our DFT code in the ground state: 0.82 eV, direct, at Γ."]}, "run_times": {"this_calculation": ["VASP, HLE17 ground state and band-edge search (8 atoms, 5×5×5 k-mesh): 2.2 min on 16 vCPUs (AMD EPYC)."]}}